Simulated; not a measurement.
{"formula": "Ca3Ag4Sn7", "space_group": "C2/m", "property": "electric field gradients and quadrupole couplings", "method": {"name": "r²SCAN", "program": "dft", "known_error": "In our tests on 74 crystals, 83 quadrupole couplings of various elements lay typically 10% from the measured ones, and within 25% four times in five, though small ones can be far off."}, "notes": ["The gradients are for atoms at rest. Vzz is the tensor's principal value of largest size. A coupling is the size of eQVzz/h, for the isotope's tabulated quadrupole moment Q (Stone, IAEA, INDC(NDS)-0833, 2021). A site's number counts its element's sites in the structure's order.", "Spin–orbit coupling is left out, which can move the gradients at and beside Sn. In our tests it moved some heavy elements' by next to nothing, and Bi's in Bi₂Se₃ by over half.", "The remaining notes are on the crystal's structure and ground state.", "r²SCAN puts grey tin, the reference for Sn, about 0.1 eV per atom too far below white tin, the metal (against the real difference in Mehl et al., arXiv:2010.07168). So a metal's formation energy can be about 0.1 eV too high for each Sn atom, as our fit to measured intermetallics also finds, with a wide scatter. That changes its energy above the hull only where elemental Sn is a competing phase."], "caution": "Some of these results are doubtful; see the notes after them.", "structure": {"cell": {"a": 16.978, "b": 4.706, "c": 10.89, "beta": 126.71}, "sites": [["Ca", "2a", 0, 0, 0], ["Ca", "4i", 0.3051, 0, 0.3154], ["Ag", "4i", 0.1472, 0, 0.4264], ["Ag", "4i", 0.3466, 0, 0.961], ["Sn", "2c", 0, 0, 0.5], ["Sn", "4i", 0.1595, 0, 0.898], ["Sn", "4i", 0.3403, 0, 0.7086], ["Sn", "4i", 0.4906, 0, 0.2905]], "relaxed_in": "r²SCAN", "starting_structure": "a calculated one from the Alexandria database"}, "values": {"sites": {"Ca1": {"Vzz_1e21_V_per_m2": 1.42, "asymmetry": 0.67, "Vzz_axis": "at 84° to its shortest bond (to Ag)", "isotope": "43Ca", "quadrupole_coupling_size_MHz": 1.4, "highest_NQR_line_MHz": 0.286}, "Ca2": {"Vzz_1e21_V_per_m2": 0.68, "asymmetry": 0.3, "Vzz_axis": "towards a neighbouring Sn", "isotope": "43Ca", "quadrupole_coupling_size_MHz": 0.673, "highest_NQR_line_MHz": 0.143}, "Ag1": {"Vzz_1e21_V_per_m2": 2.54, "asymmetry": 0.91}, "Ag2": {"Vzz_1e21_V_per_m2": -3.35, "asymmetry": 0.44}, "Sn1": {"Vzz_1e21_V_per_m2": -17.7, "asymmetry": 0.72}, "Sn2": {"Vzz_1e21_V_per_m2": -16.9, "asymmetry": 0.08}, "Sn3": {"Vzz_1e21_V_per_m2": 6.36, "asymmetry": 0.18}, "Sn4": {"Vzz_1e21_V_per_m2": 10.5, "asymmetry": 0.95}}}, "ground_state": {"method": "r²SCAN", "program": "dft", "energy_above_hull_meV_per_atom": 59, "magnetic_order": "none"}, "notes_on_the_results": {"notes": ["At Ag1, Ag2, Sn1, Sn2, Sn3 and Sn4, a coarser mesh of k-points may change the gradient by up to a quarter, or by 0.04 × 10²¹ V/m² where it is small.", "Where the asymmetry is near 1, Vzz's sign and axis say little."]}, "run_times": {"this_property": ["r²SCAN single point with electric field gradients, 2 runs (14 atoms): 17 s (288 k-points) and 32 s (576 k-points) on 16 vCPUs (AMD EPYC)."]}}